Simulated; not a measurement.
{"formula": "RbYF4", "space_group": "Cmcm", "property": "electric field gradients and quadrupole couplings", "method": {"name": "r²SCAN", "program": "dft", "known_error": "In our tests on 74 crystals, 83 quadrupole couplings of various elements lay typically 10% from the measured ones, and within 25% four times in five, though small ones can be far off."}, "notes": ["The gradients are for atoms at rest. Vzz is the tensor's principal value of largest size. A coupling is the size of eQVzz/h, for the isotope's tabulated quadrupole moment Q (Stone, IAEA, INDC(NDS)-0833, 2021). A site's number counts its element's sites in the structure's order.", "The remaining notes are on the crystal's structure and ground state.", "The gap of a halide in r²SCAN is typically 25 to 35% too narrow, by our tests."], "caution": "The crystal's structure or ground state is in some doubt; see the notes after the results.", "values": {"sites": {"Rb": {"Vzz_1e21_V_per_m2": 4.28, "asymmetry": 0.3, "Vzz_axis": "along b (towards a neighbouring F)", "isotope": "87Rb", "quadrupole_coupling_size_MHz": 13.8, "highest_NQR_line_MHz": 7.01}, "Y": {"Vzz_1e21_V_per_m2": -8.12, "asymmetry": 0.12}, "F1": {"Vzz_1e21_V_per_m2": 2.9, "asymmetry": 0.39}, "F2": {"Vzz_1e21_V_per_m2": 2.37, "asymmetry": 0.11}, "F3": {"Vzz_1e21_V_per_m2": 0.29, "asymmetry": 0.22}}}, "structure": {"cell": {"a": 4.382, "b": 13.219, "c": 8.424}, "sites": [["Rb", "4c", 0, 0.2694, 0.25], ["Y", "4a", 0, 0, 0], ["F", "4b", 0, 0.5, 0], ["F", "4c", 0, 0.0468, 0.25], ["F", "8f", 0, 0.1563, 0.5615]], "relaxed_in": "r²SCAN", "starting_structure": "a calculated one, made by putting other elements into a structure from the Materials Project or the Crystallography Open Database and relaxing it with the learned potential PET-OMat"}, "ground_state": {"method": "r²SCAN", "program": "dft", "energy_above_hull_meV_per_atom": 71, "magnetic_order": "none"}, "notes_on_the_results": {"notes": ["The remaining notes are on the crystal's structure and ground state.", "Another structure of this formula, one built by analogy with a form of RbNdF₄, in space group Pnma, lies 56 meV per atom below the crystal."]}, "run_times": {"this_property": ["r²SCAN single point with electric field gradients (12 atoms, 144 k-points): 9 s on 4 vCPUs (Intel Xeon)."]}}